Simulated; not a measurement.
{"formula": "LaNi3In6", "space_group": "Pmmn", "property": "electric field gradients and quadrupole couplings", "method": {"name": "r²SCAN", "program": "our DFT code", "known_error": "In our tests on 74 crystals, 83 quadrupole couplings of various elements lay typically 10% from the measured ones, and within 25% four times in five, though small ones can be far off."}, "notes": ["The gradients are for atoms at rest. Vzz is the tensor's principal value of largest size. A coupling is the size of eQVzz/h, for the isotope's tabulated quadrupole moment Q (Stone, IAEA, INDC(NDS)-0833, 2021). A site's number counts its element's sites in the structure's order.", "Spin–orbit coupling is left out, which can move the gradients at and beside In. In our tests it moved some heavy elements' by next to nothing, and Bi's in Bi₂Se₃ by over half."], "caution": "Some of these results are doubtful; see the notes after them.", "values": {"sites": {"La": {"Vzz_1e21_V_per_m2": 8.73, "asymmetry": 0.54, "isotope": "139La", "quadrupole_coupling_size_MHz": 43.5, "highest_NQR_line_MHz": 9.03}, "Ni1": {"Vzz_1e21_V_per_m2": -0.71, "asymmetry": 0.89, "isotope": "61Ni", "quadrupole_coupling_size_MHz": 2.79, "highest_NQR_line_MHz": 1.57}, "Ni2": {"Vzz_1e21_V_per_m2": -2.26, "asymmetry": 0.2, "isotope": "61Ni", "quadrupole_coupling_size_MHz": 8.84, "highest_NQR_line_MHz": 4.45}, "In1": {"Vzz_1e21_V_per_m2": 15.4, "asymmetry": 0.67, "Vzz_axis": "along c", "isotope": "115In", "quadrupole_coupling_size_MHz": 287, "highest_NQR_line_MHz": 46.1}, "In2": {"Vzz_1e21_V_per_m2": -21.5, "asymmetry": 0.84, "Vzz_axis": "along c (towards a neighbouring Ni)", "isotope": "115In", "quadrupole_coupling_size_MHz": 402, "highest_NQR_line_MHz": 63.0}, "In3": {"Vzz_1e21_V_per_m2": 9.86, "asymmetry": 0.51, "Vzz_axis": "at 46° to its shortest bond (to Ni)", "isotope": "115In", "quadrupole_coupling_size_MHz": 184, "highest_NQR_line_MHz": 30.0}, "In4": {"Vzz_1e21_V_per_m2": 15.3, "asymmetry": 0.09, "Vzz_axis": "at 83° to its shortest bond (to Ni)", "isotope": "115In", "quadrupole_coupling_size_MHz": 286, "highest_NQR_line_MHz": 47.7}}}, "structure": {"origin_choice": 2, "cell": {"a": 4.383, "b": 7.573, "c": 12.131}, "sites": [["La", "2a", 0.25, 0.25, 0.1784], ["Ni", "2b", 0.25, 0.75, 0.0362], ["Ni", "4e", 0.25, 0.5758, 0.4341], ["In", "2a", 0.25, 0.25, 0.489], ["In", "2b", 0.25, 0.75, 0.25], ["In", "4e", 0.25, 0.0521, 0.9173], ["In", "4e", 0.25, 0.5439, 0.6592]], "relaxed_in": "r²SCAN", "starting_structure": "a calculated one from the Materials Project"}, "ground_state": {"method": "r²SCAN", "program": "our DFT code", "energy_above_hull_meV_per_atom": 13, "magnetic_order": "none"}, "notes_on_the_results": {"notes": ["By Löwdin's projections, In1's p orbital along the axis of Vzz holds 0.64 electrons, and the two across it 0.84 each on average; In2's p orbital along the axis of Vzz holds 0.86 electrons, and the two across it 0.59 each on average; In4's p orbital along the axis of Vzz holds 0.59 electrons, and the two across it 0.77 each on average. These counts move charge from anions to cations, so they compare only between sites with like neighbours, and to about 0.03 electron. In our tests such counts followed large changes of a gradient, but not always those of about 10%.", "The gradient at Ni1 and Ni2 is less sure than the known error says. In our repeats of gradients over 0.3 × 10²¹ V/m² that passed our other checks, our DFT code's and VASP's sizes differed by over a quarter at 17 of 48 sites of Ni and 12 of 44 of Ir, against 4% of all others.", "At La, Ni1 and Ni2, a coarser mesh of k-points may change the gradient by up to a quarter, or by 0.04 × 10²¹ V/m² where it is small.", "Where the asymmetry is near 1, Vzz's sign and axis say little."]}, "run_times": {"this_property": ["Our DFT code, r²SCAN single point with electric field gradients, 2 runs (20 atoms): 28 s (240 k-points) and 37 s (504 k-points) on 16 vCPUs (AMD EPYC).", "Our DFT code, r²SCAN single point (20 atoms, 240 k-points): 23 s on 16 vCPUs (AMD EPYC).", "Together these used 23 vCPU-minutes."]}}